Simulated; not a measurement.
{"formula": "Ba3As2", "space_group": "P-3m1", "property": "Bader charges", "method": {"name": "r²SCAN+rVV10, with Bader's analysis of the density", "program": "our DFT code", "known_error": "In our tests on over 100 crystals, our DFT code's and VASP's mean charges of an element differed by 0.01 e in the median, and by about 0.3 e at most, in perchlorates, where our DFT code's match a calculation with all the electrons."}, "notes": ["A Bader charge is not an oxidation state: in a salt it's usually smaller, and in an alloy it also counts how the atoms share the space.", "Our own script averages the atoms' charges, and gives any maximum of the density on a bond between two like atoms of a non-metal or metalloid to those atoms."], "caution": "The crystal's structure or ground state is in some doubt; see the notes after the results.", "structure": {"cell": {"a": 5.563, "c": 6.985}, "sites": [["Ba", "1a", 0, 0, 0], ["Ba", "2d", "1/3", "2/3", 0.3026], ["As", "2d", "1/3", "2/3", 0.7849]], "relaxed_in": "r²SCAN+rVV10", "starting_structure": "a calculated one from the Alexandria database"}, "values": {"mean_charges_e": {"Ba": 1.26, "As": -1.89}, "mean_basin_volumes_Å3": {"Ba": 30.7, "As": 47.5}}, "ground_state": {"method": "r²SCAN+rVV10", "program": "our DFT code", "energy_above_hull_meV_per_atom": 25, "magnetic_order": "none"}, "notes_on_the_results": {"notes": ["The remaining notes are on the crystal's structure and ground state.", "The crystal lies 25 meV per atom above another structure of this formula, one built by analogy with a form of Ba₃P₂, in space group I-42d.", "In r²SCAN+rVV10, a gap as narrow as this crystal's is often half the real one, or less."]}, "run_times": {"this_property": ["Our DFT code, r²SCAN+rVV10 single point with Bader charges (5 atoms, 288 k-points): 12 s on 4 vCPUs (AMD EPYC)."]}}